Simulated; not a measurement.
{"formula": "Ga3Al", "space_group": "Imm2", "property": "orbital make-up of the electronic states", "method": {"name": "r²SCAN, with Löwdin's projections of the states", "program": "our DFT code", "known_error": "In our tests on 61 crystals, our DFT code and VASP agreed within 0.05 eV on a centre and 1 point on a share nine times in ten, but another choice of orbitals often changes a share by 10 to 60% of itself, and typically moves a centre by 0.1 eV, or by 0.3 for an early metal's d and 0.7 for a metal's p."}, "notes": ["Our DFT code projects the states on free atoms' orbitals, made orthogonal by Löwdin's method, and our own script averages over energy, so counts and shares are approximate.", "A shell's centre is the mean energy of the middle 80% of its filled states, over all its element's atoms, and its marks are the means around their 10% and 90% points. Its count includes its share of the bonds, so a formally empty shell has one too.", "Energies are from the Fermi level, and states are counted down to −17 eV. A shell may have gaps between its marks, so its centre is a mean and needn't be a level. Weight in a distant band can pull a mark far out, and the centre too.", "Densities of states are of both spins, and are converged to about 5%, except beside narrow peaks and in dips. Those at the Fermi level are averaged over about 0.1 eV, so beside a steep edge they take in its tail.", "The rest of the states lies in shells that aren't named, such as most elements' outer s, or in no orbital, as between the atoms."], "structure": {"cell": {"a": 2.848, "b": 9.87, "c": 4.936}, "sites": [["Ga", "2a", 0, 0, 0], ["Ga", "4d", 0, 0.2355, 0.3429], ["Al", "2b", 0, 0.5, 0.0179]], "relaxed_in": "r²SCAN", "starting_structure": "a calculated one from the Alexandria database"}, "values": {"filled_shells": {"Ga 4s": {"electrons_per_atom": 1.2, "centre_eV": -5.26, "lower_mark_eV": -10.2, "upper_mark_eV": -1.0}, "Ga 4p": {"electrons_per_atom": 1.9, "centre_eV": -4.46, "lower_mark_eV": -9.5, "upper_mark_eV": -0.7}, "Al 3p": {"electrons_per_atom": 1.8, "centre_eV": -4.86, "lower_mark_eV": -9.7, "upper_mark_eV": -0.8}}, "states_at_the_fermi_level_per_eV_per_atom": 0.38, "mean_states_per_eV_per_atom_in_ranges_from_the_fermi_level": {"−1.5 to 0 eV": 0.37, "−0.3 to 0 eV": 0.37, "0 to 0.3 eV": 0.39, "0 to 1.5 eV": 0.4}, "shares_at_the_fermi_level_percent": {"Ga 4p": 51, "Ga 4s": 22, "Al 3p": 16, "the rest": 11}, "states_at_the_fermi_level_per_eV_per_atom_of_its_element": {"Ga 4s": 0.11, "Ga 4p": 0.26, "Al 3p": 0.24}}, "ground_state": {"method": "r²SCAN", "program": "our DFT code", "energy_above_hull_meV_per_atom": 144, "magnetic_order": "none"}, "notes_on_the_results": {"notes": ["Within 1.5 eV of the Fermi level the density of states, per eV and atom and averaged over about 0.1 eV, is highest (0.42) at +1.10 eV. Within 1.5 eV of the Fermi level it is lowest (0.35) at the upper end of that range.", "The remaining notes are on the crystal's structure and ground state.", "Another structure of this formula, one from the Materials Project in space group I4/mmm, lies 16 meV per atom below the crystal."]}, "run_times": {"this_property": ["Our DFT code, r²SCAN single point with density of states (4 atoms, 13×13×13 k-mesh, 24×24×24 k-mesh for the density of states): 63 s on 16 vCPUs (Intel Xeon)."]}}